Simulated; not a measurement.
{"formula": "Sc2WC3", "space_group": "Pbam", "property": "electric field gradients and quadrupole couplings", "method": {"name": "r²SCAN", "program": "dft", "known_error": "In our tests on 74 crystals, 83 quadrupole couplings of various elements lay typically 10% from the measured ones, and within 25% four times in five, though small ones can be far off."}, "notes": ["The gradients are for atoms at rest. Vzz is the tensor's principal value of largest size. A coupling is the size of eQVzz/h, for the isotope's tabulated quadrupole moment Q (Stone, IAEA, INDC(NDS)-0833, 2021). A site's number counts its element's sites in the structure's order.", "Spin–orbit coupling is left out, which can move the gradients at and beside W. In our tests it moved some heavy elements' by next to nothing, and Bi's in Bi₂Se₃ by over half.", "We haven't compared a gradient at W with measurement, so the known error doesn't cover it."], "caution": "Some of these results are doubtful; see the notes after them.", "structure": {"cell": {"a": 5.903, "b": 14.558, "c": 3.343}, "sites": [["Sc", "2a", 0, 0, 0], ["Sc", "2d", 0, 0.5, 0.5], ["Sc", "4g", 0.1341, 0.3195, 0], ["W", "4h", 0.1948, 0.1538, 0.5], ["C", "4g", 0.1734, 0.5883, 0], ["C", "4h", 0.1164, 0.778, 0.5], ["C", "4h", 0.1471, 0.8852, 0.5]], "relaxed_in": "r²SCAN", "starting_structure": "a guess, made by putting other elements into another crystal's structure, and relaxing or resizing it with learned potentials"}, "values": {"sites": {"Sc1": {"Vzz_1e21_V_per_m2": -4.55, "asymmetry": 0.29, "Vzz_axis": "towards a neighbouring C", "isotope": "45Sc", "quadrupole_coupling_size_MHz": 24.2, "highest_NQR_line_MHz": 5.14}, "Sc2": {"Vzz_1e21_V_per_m2": 6.4, "asymmetry": 0.01, "Vzz_axis": "at 89° to its shortest bond (to C)", "isotope": "45Sc", "quadrupole_coupling_size_MHz": 34.1, "highest_NQR_line_MHz": 7.3}, "Sc3": {"Vzz_1e21_V_per_m2": -2.59, "asymmetry": 0.73, "Vzz_axis": "at 18° to its shortest bond (to C)", "isotope": "45Sc", "quadrupole_coupling_size_MHz": 13.8, "highest_NQR_line_MHz": 2.78}, "W": {"Vzz_1e21_V_per_m2": 29.1, "asymmetry": 0.17}, "C1": {"Vzz_1e21_V_per_m2": -0.55, "asymmetry": 0.76}, "C2": {"Vzz_1e21_V_per_m2": -1.69, "asymmetry": 0.02}, "C3": {"Vzz_1e21_V_per_m2": 1.7, "asymmetry": 0.49}}}, "ground_state": {"method": "r²SCAN", "program": "dft", "energy_above_hull_meV_per_atom": 92, "magnetic_order": "none"}, "notes_on_the_results": {"notes": ["At W, C1, C2 and C3, a coarser mesh of k-points may change the gradient by up to a quarter, or by 0.04 × 10²¹ V/m² where it is small."]}, "run_times": {"this_property": ["r²SCAN single point with electric field gradients, 2 runs (24 atoms): 26 s (336 k-points) and 41 s (672 k-points) on 16 vCPUs (Intel Xeon)."]}}